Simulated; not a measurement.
{"formula": "Y3NbO7", "space_group": "C222_1", "property": "Raman spectrum", "method": {"name": "harmonic modes at Γ, from force constants, Born charges and Raman tensors by perturbation theory in r²SCAN, with Placzek's formula for a powder's areas at 532 nm and 300 K, off resonance", "program": "The DFT code, with our own scripts for the modes, their symmetries and their areas", "known_error": "In our tests on 40 insulators, half of 110 measured Raman lines were met within 1.4%, and nine in ten within 7%; the line of largest area was the one that is measured strongest in 8 of 10 crystals (whose spectra we took from memory), and no efficiency was set against a measured one."}, "notes": ["Strongest means of largest area. Widths aren't calculated, and a narrow line may stand taller.", "Only a few kinds of bond are examined in naming a mode's motion, so it may also stretch others.", "Polar modes are given at their transverse frequencies, with only the Raman area that is scattered within about 15 cm⁻¹ of those. Their longitudinal and oblique waves scatter at other frequencies, and are left out of the lines, the total and the shares.", "Stability away from Γ wasn't calculated.", "The remaining notes are on the crystal's structure and ground state.", "In a wide-gap oxide of Ti, V, Nb, Ta, Mo or W, the gap in r²SCAN is typically 0 to 15% below the measured edge of absorption, by our tests."], "values": {"lines_allowed_by_symmetry": 63, "strongest_line_cm-1": 774, "strongest_line_percent_of_area": 27, "strongest_line_efficiency_1e-9_per_cm_per_sr": 240, "total_efficiency_1e-9_per_cm_per_sr": 880, "lines": [{"frequency_cm-1": 85, "symmetry": "B1", "area_percent_of_strongest": 6, "kinetic_energy_and_motion": "Y 50%, O 46%"}, {"frequency_cm-1": 94, "symmetry": "B1", "area_percent_of_strongest": 3, "kinetic_energy_and_motion": "Nb 66%, Y 19%"}, {"frequency_cm-1": 104, "symmetry": "A", "area_percent_of_strongest": 16, "kinetic_energy_and_motion": "Y 80%, O 20%"}, {"frequency_cm-1": 105, "symmetry": "B2", "area_percent_of_strongest": "<1", "kinetic_energy_and_motion": "Y 59%, O 26%, Nb 15%"}, {"frequency_cm-1": 112, "symmetry": "B3", "area_percent_of_strongest": "<1", "kinetic_energy_and_motion": "Y 85%"}, {"frequency_cm-1": 123, "symmetry": "A", "area_percent_of_strongest": 23, "kinetic_energy_and_motion": "Y 76%, Nb 19%"}, {"frequency_cm-1": 131, "symmetry": "B1", "area_percent_of_strongest": 1, "kinetic_energy_and_motion": "Y 84%"}, {"frequency_cm-1": 132, "symmetry": "B2", "area_percent_of_strongest": "<1", "kinetic_energy_and_motion": "O 60%, Y 29%"}, {"frequency_cm-1": 144, "symmetry": "B1", "area_percent_of_strongest": "<1", "kinetic_energy_and_motion": "Y 56%, O 40%"}, {"frequency_cm-1": 150, "symmetry": "B3", "area_percent_of_strongest": "<1", "kinetic_energy_and_motion": "Y 77%, O 18%"}, {"frequency_cm-1": 166, "symmetry": "B1", "area_percent_of_strongest": 2, "kinetic_energy_and_motion": "Y 93%"}, {"frequency_cm-1": 175, "symmetry": "A", "area_percent_of_strongest": 9, "kinetic_energy_and_motion": "Y 89%"}, {"frequency_cm-1": 176, "symmetry": "B1", "area_percent_of_strongest": 5, "kinetic_energy_and_motion": "Y 66%, Nb 20%"}, {"frequency_cm-1": 184, "symmetry": "A", "area_percent_of_strongest": 10, "kinetic_energy_and_motion": "O 36%, Y 34%, Nb 30%"}, {"frequency_cm-1": 192, "symmetry": "B1", "area_percent_of_strongest": 7, "kinetic_energy_and_motion": "Nb 47%, Y 31%, O 22%"}, {"frequency_cm-1": 201, "symmetry": "B3", "area_percent_of_strongest": "<1", "kinetic_energy_and_motion": "Y 44%, O 36%, Nb 20%"}, {"frequency_cm-1": 205, "symmetry": "B2", "area_percent_of_strongest": "<1", "kinetic_energy_and_motion": "Y 75%, O 22%"}, {"frequency_cm-1": 219, "symmetry": "B2", "area_percent_of_strongest": 1, "kinetic_energy_and_motion": "Y 78%, O 20%"}, {"frequency_cm-1": 222, "symmetry": "B3", "area_percent_of_strongest": 1, "kinetic_energy_and_motion": "Y 83%, O 17%"}, {"frequency_cm-1": 233, "symmetry": "A", "area_percent_of_strongest": 11, "kinetic_energy_and_motion": "Y 82%, O 18%"}, {"frequency_cm-1": 237, "symmetry": "B1", "area_percent_of_strongest": 2, "kinetic_energy_and_motion": "O 90%"}, {"frequency_cm-1": 237, "symmetry": "B2", "area_percent_of_strongest": "<1", "kinetic_energy_and_motion": "Y 50%, O 35%, Nb 15%"}, {"frequency_cm-1": 245, "symmetry": "B2", "area_percent_of_strongest": "<1", "kinetic_energy_and_motion": "O 44%, Nb 32%, Y 24%"}, {"frequency_cm-1": 253, "symmetry": "B1", "area_percent_of_strongest": 4, "kinetic_energy_and_motion": "O 77%, Y 20%"}, {"frequency_cm-1": 256, "symmetry": "B3", "area_percent_of_strongest": 1, "kinetic_energy_and_motion": "O 88%"}, {"frequency_cm-1": 276, "symmetry": "A", "area_percent_of_strongest": 5, "kinetic_energy_and_motion": "O 87%"}, {"frequency_cm-1": 280, "symmetry": "B1", "area_percent_of_strongest": 12, "kinetic_energy_and_motion": "O 92%"}, {"frequency_cm-1": 281, "symmetry": "B2", "area_percent_of_strongest": "<1", "kinetic_energy_and_motion": "Y 64%, O 35%"}, {"frequency_cm-1": 297, "symmetry": "B2", "area_percent_of_strongest": 1, "kinetic_energy_and_motion": "O 56%, Nb 31%"}, {"frequency_cm-1": 300, "symmetry": "B3", "area_percent_of_strongest": "<1", "kinetic_energy_and_motion": "O 91%"}, {"frequency_cm-1": 305, "symmetry": "B1", "area_percent_of_strongest": 1, "kinetic_energy_and_motion": "O 90%"}, {"frequency_cm-1": 306, "symmetry": "B2", "area_percent_of_strongest": "<1", "kinetic_energy_and_motion": "O 67%, Y 24%"}, {"frequency_cm-1": 309, "symmetry": "A", "area_percent_of_strongest": 10, "kinetic_energy_and_motion": "O 96%"}, {"frequency_cm-1": 321, "symmetry": "B3", "area_percent_of_strongest": "<1", "kinetic_energy_and_motion": "O 91%"}, {"frequency_cm-1": 329, "symmetry": "A", "area_percent_of_strongest": 13, "kinetic_energy_and_motion": "O 73%, Y 19%"}, {"frequency_cm-1": 338, "symmetry": "A", "area_percent_of_strongest": 6, "kinetic_energy_and_motion": "O 66%, Nb 26%"}, {"frequency_cm-1": 352, "symmetry": "B3", "area_percent_of_strongest": 35, "kinetic_energy_and_motion": "O 96%"}, {"frequency_cm-1": 356, "symmetry": "B3", "area_percent_of_strongest": 11, "kinetic_energy_and_motion": "O 64%, Nb 23%"}, {"frequency_cm-1": 360, "symmetry": "B1", "area_percent_of_strongest": "<1", "kinetic_energy_and_motion": "O 92%"}, {"frequency_cm-1": 373, "symmetry": "B2", "area_percent_of_strongest": 10, "kinetic_energy_and_motion": "O 98%"}, {"frequency_cm-1": 389, "symmetry": "B3", "area_percent_of_strongest": 4, "kinetic_energy_and_motion": "O 97%"}, {"frequency_cm-1": 397, "symmetry": "B1", "area_percent_of_strongest": 2, "kinetic_energy_and_motion": "O 96%"}, {"frequency_cm-1": 404, "symmetry": "B2", "area_percent_of_strongest": "<1", "kinetic_energy_and_motion": "O 87%"}, {"frequency_cm-1": 419, "symmetry": "A", "area_percent_of_strongest": 13, "kinetic_energy_and_motion": "O 97%"}, {"frequency_cm-1": 423, "symmetry": "B2", "area_percent_of_strongest": "<1", "kinetic_energy_and_motion": "O 53%, Nb 42%"}, {"frequency_cm-1": 441, "symmetry": "A", "area_percent_of_strongest": 6, "kinetic_energy_and_motion": "O 100%"}, {"frequency_cm-1": 443, "symmetry": "B3", "area_percent_of_strongest": "<1", "kinetic_energy_and_motion": "O 85%"}, {"frequency_cm-1": 450, "symmetry": "B1", "area_percent_of_strongest": 1, "kinetic_energy_and_motion": "O 96%; stretches Nb–O"}, {"frequency_cm-1": 472, "symmetry": "B2", "area_percent_of_strongest": "<1", "kinetic_energy_and_motion": "O 89%"}, {"frequency_cm-1": 477, "symmetry": "B3", "area_percent_of_strongest": "<1", "kinetic_energy_and_motion": "O 98%"}, {"frequency_cm-1": 478, "symmetry": "B1", "area_percent_of_strongest": 1, "kinetic_energy_and_motion": "O 100%"}, {"frequency_cm-1": 505, "symmetry": "B1", "area_percent_of_strongest": 3, "kinetic_energy_and_motion": "O 94%"}, {"frequency_cm-1": 510, "symmetry": "B3", "area_percent_of_strongest": "<1", "kinetic_energy_and_motion": "O 95%"}, {"frequency_cm-1": 531, "symmetry": "A", "area_percent_of_strongest": 4, "kinetic_energy_and_motion": "O 97%"}, {"frequency_cm-1": 542, "symmetry": "A", "area_percent_of_strongest": 9, "kinetic_energy_and_motion": "O 97%; stretches Nb–O"}, {"frequency_cm-1": 567, "symmetry": "B2", "area_percent_of_strongest": "<1", "kinetic_energy_and_motion": "O 91%"}, {"frequency_cm-1": 599, "symmetry": "B3", "area_percent_of_strongest": "<1", "kinetic_energy_and_motion": "O 99%"}, {"frequency_cm-1": 641, "symmetry": "B1", "area_percent_of_strongest": "<1", "kinetic_energy_and_motion": "O 99%; stretches Nb–O"}, {"frequency_cm-1": 647, "symmetry": "B2", "area_percent_of_strongest": "<1", "kinetic_energy_and_motion": "O 94%; stretches Nb–O"}, {"frequency_cm-1": 655, "symmetry": "B3", "area_percent_of_strongest": "<1", "kinetic_energy_and_motion": "O 98%; stretches Nb–O"}, {"frequency_cm-1": 697, "symmetry": "B1", "area_percent_of_strongest": 5, "kinetic_energy_and_motion": "O 98%; stretches Nb–O"}, {"frequency_cm-1": 774, "symmetry": "A", "area_percent_of_strongest": 100, "kinetic_energy_and_motion": "O 99%; stretches Nb–O"}, {"frequency_cm-1": 861, "symmetry": "B3", "area_percent_of_strongest": "<1", "kinetic_energy_and_motion": "O 99%; stretches Nb–O"}], "optical_modes_by_where_symmetry_allows_them": {"Raman": "14A", "Raman and infrared": "18B1 + 15B2 + 16B3"}, "mean_electronic_permittivity": 4.37}, "structure": {"cell": {"a": 7.514, "b": 10.486, "c": 7.428}, "sites": [["Y", "4a", 0.0353, 0, 0], ["Y", "8c", 0.2322, 0.2681, 0.759], ["Nb", "4a", 0.5024, 0, 0], ["O", "4b", 0, 0.1289, 0.25], ["O", "4b", 0, 0.5691, 0.25], ["O", "4b", 0, 0.8604, 0.25], ["O", "8c", 0.1787, 0.372, 0.0447], ["O", "8c", 0.2057, 0.3769, 0.4767]], "relaxed_in": "r²SCAN", "starting_structure": "a calculated one from the Alexandria database"}, "ground_state": {"method": "r²SCAN", "program": "dft", "energy_above_hull_meV_per_atom": 7, "magnetic_order": "none"}, "notes_on_the_results": {"notes": ["In the vibration at 774 cm⁻¹, with the largest move of an atom taken as 0.1 Å, the first-order changes of length include +0.01 to +0.10 Å for Nb–O (1.91 to 2.04 Å long, and changing most at 1.91) and −0.08 to 0.00 Å for Y–O (2.21 to 2.44 Å long, and changing most at 2.27).", "For the three strongest lines, the sites with at least 15% of the kinetic energy are: O4 (68%) and O5 (30%) in the A line at 774 cm⁻¹; O5 (40%) and O4 (37%) in the B3 line at 352 cm⁻¹; Y1 (70%) and Nb (19%) in the A line at 123 cm⁻¹. An element's sites are numbered in the structure's order."]}, "run_times": {"this_property": ["r²SCAN DFPT Γ-point phonons, permittivity and Born charges with their ground state (22 atoms, 36 k-points, further k-points of its own for the field's response): 81 s on 16 vCPUs (AMD EPYC).", "r²SCAN DFPT Raman tensors and χ⁽²⁾ with their ground state (22 atoms, 3×3×3 k-mesh, 100-point k-mesh for the density and further k-points of its own for the field's response): 2.5 min on 16 vCPUs (AMD EPYC).", "Together these used 62 vCPU-minutes."]}}